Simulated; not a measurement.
{"step": "cyclo[CH(SiI2)CHCHCHCH]* → cyclo[CH(SiI)CHCHCHCH]* + I*", "face": "tetragonal MoSi₂(110)", "about": "Part of a network of reactions for the thermal atomic layer deposition of MoSi2 on itself. The slab was cut from the crystal at rev-vdW-DF2's lattice (a = 3.215, c = 7.867 Å), and is 6.8 Å thick, with its lowest 50% of atoms held and Mo and Si outermost. In rev-vdW-DF2 its surface energy is 8% above that of the lowest face that was tried, (112), at chemical potentials midway between those of the film's equilibria with its two neighbouring solids. In rev-vdW-DF2's tests of this slab with Cl, CO and an adatom, a finer k-mesh than the energies' moved an energy of adsorption by up to 0.005 eV (0.2%), a wider cell (where the site was the same) by 0.007 eV (0.3%), and more held layers by 0.04 eV (2.1%), where the percentages are of those energies' mean size. The film is taken to be this form of the crystal, though it may grow in another, or be amorphous.", "method": "Plane-wave PAW DFT in our DFT code. rev-vdW-DF2 made the structures and vibrations, from starts that learned potentials proposed, and r²SCAN+rVV10, optB88-vdW and RPBE are single points on those structures. optB88-vdW is close kin to rev-vdW-DF2, so their agreement shows little, and RPBE has no dispersion, so it binds large fragments too weakly. A star marks what is adsorbed. Each fragment is alone in its cell on a clean face, where a film that grows is crowded and rough. Energies are electronic, with no zero-point energy unless they say so. The slab is Mo28Si56, with its lowest 42 atoms held, in a cell of 1.25 nm² by 25 Å, with a dipole correction. Its k-mesh is 2×2 shifted for structures and 3×3 for energies, which are extrapolated from a Gaussian smearing of 0.2 eV. Each energy had a search for lower electronic states. rev-vdW-DF2's also tested for a magnet, and the other methods have spin only where it found one. Wavenumbers are with the slab held still, so by the reduced mass the stretch of a bond to one of its atoms is too low, by up to about half where that atom is much the lighter. Reactants and products are each at their lowest found, and apart, from runs that aren't among those timed here. Atoms count as bonded within 1.22 times the sum of their covalent radii plus 0.1 Å, and hollows of different stacking aren't told apart.", "search": "The learned potential PET-MAD began 18 scans and 40 guesses with the bonds half made, and refined the lowest, which it also tried at 24 other places. Another learned potential climbed from 32 copies of the lowest tops. DFT tried 4 of the lowest paths, and a lower one may exist. Moves between sites and conformers are taken to be faster than the step. One calculator jumped between all these structures, which is the likely cause of any warning on its trajectory's energy.", "known_errors": ["Against 15 barriers of small molecules on Ru, Rh, Ir and NiAl, derived from measurements (three are those of functionals that match molecular beams, one of them RPBE), the mean absolute error was 0.41 eV (46% of the mean size) in rev-vdW-DF2, 0.50 (55%) in r²SCAN+rVV10, 0.35 (39%) in optB88-vdW and 0.16 (18%) in RPBE. On average rev-vdW-DF2 put the 7 from the gas 0.56 eV (77%) too low, the 5 splittings on the surface 0.29 eV (31%) too low and the 3 recombinations 0.28 eV (22%) too high. In rev-vdW-DF2, 29 differences between them of over 0.2 eV (0.87 on average) were 58% off, and 86% had the right sign. So rev-vdW-DF2 missed our pass mark (0.2 eV and 25%, with differences under 50% off and 85% right in sign). RPBE met it. Trends between faces are barely tested. No measured case had a halogen, a precursor or a large ligand, or was on Mo or a silicide.", "A random 162 steps were searched again on PET-MAD alone, about three times as hard and from another seed. In rev-vdW-DF2 its top was over 0.1 eV lower (about 14% of a typical barrier) in 24, and that much higher in 11. Only 10 of the lower ones were converged saddles that lead to the products, and those were at most 0.5 eV lower.", "As a test of the program alone, VASP made r²SCAN+rVV10 single points on the same structures for 1099 steps of smaller fragments without spin. Its barriers differed from our DFT code's by a mean 0.004 eV (0.6% of their mean size), and by at most 0.03."], "outcome": "The top is a saddle that was converged on DFT's forces, with a negative curvature along its mode. DFT relaxations from its two sides gave the structures before and after it. Those could stop at 0.05 eV/Å, so either may be a shelf and no true minimum.", "top_above_the_reactants_eV": {"r²SCAN+rVV10": 0.54, "optB88-vdW": 0.53, "RPBE": 0.69}, "reaction_energy_eV": {"rev-vdW-DF2": -0.24, "r²SCAN+rVV10": -0.19, "optB88-vdW": -0.21, "RPBE": -0.07, "range": "0.17 eV, 96% of their mean size (0.05 eV without RPBE)", "signs": "agree"}, "rates": {"about": "By transition-state theory, at kT/h over the highest in free energy of the top and the two sides, with no tunnelling, diffusion or count of equivalent paths. Where two fragments meet, a constant is per site, and is to be multiplied by both coverages. The adsorbate's atoms vibrate harmonically on a rigid slab, with imaginary modes and those under 50 cm⁻¹ raised to that, which understates the entropy of what is loosely bound.", "°C": [200, 300, 400], "forward": {"rev-vdW-DF2_zero_point_change_to_the_top_eV": -0.01, "rev-vdW-DF2_prefactor_over_the_top_at_300_°C_per_s": "1.8e+12", "log10_rate_constant_per_s": {"rev-vdW-DF2": [7.2, 8.1, 8.7], "r²SCAN+rVV10": [6.5, 7.5, 8.2], "optB88-vdW": [6.6, 7.6, 8.3], "RPBE": [5.0, 6.3, 7.2], "range": [2.2, 1.8, 1.5], "range_without_RPBE": [0.7, 0.6, 0.5]}}, "backward": {"rev-vdW-DF2_zero_point_change_to_the_top_eV": 0.0, "rev-vdW-DF2_prefactor_over_the_top_at_300_°C_per_s": "1.8e+12", "log10_rate_constant_per_s": {"rev-vdW-DF2": [4.7, 6.0, 6.9], "r²SCAN+rVV10": [4.4, 5.8, 6.8], "optB88-vdW": [4.3, 5.7, 6.7], "RPBE": [4.2, 5.6, 6.6], "range": [0.5, 0.4, 0.3], "range_without_RPBE": [0.4, 0.3, 0.2]}}}, "in_rev-vdW-DF2": {"apart": {"cyclo[CH(SiI2)CHCHCHCH]*": "I to 1 Mo; Si to 1 Mo and 1 Si; C to 1 Mo (×2); C to 1 Si (×2)", "I*": "I to 1 Mo", "cyclo[CH(SiI)CHCHCHCH]*": "I to 1 Mo; Si to 1 Mo and 1 Si; C to 1 Mo (×2); C to 1 Si (×2)"}, "along_the_path": {"before": {"eV_against_the_top_on_the_structures_mesh": -0.49, "parting_Si2–I3_Å": 2.52, "bonded": "I to 1 Mo; Si to 1 Mo and 1 Si; C to 1 Mo (×2); C to 1 Si (×2)"}, "top": {"eV_against_the_top_on_the_structures_mesh": 0.0, "parting_Si2–I3_Å": 3.52, "bonded": "I to 1 Mo; Si to 1 Mo and 2 Si; I to 1 Mo and 1 Si; C to 1 Mo (×2); C to 1 Si (×2)"}, "after": {"eV_against_the_top_on_the_structures_mesh": -0.88, "parting_Si2–I3_Å": 5.92, "bonded": "I to 1 Mo (×2); Si to 1 Mo and 1 Si; C to 1 Mo (×2); C to 1 Si (×2)"}}, "at_the_top": {"bonds_to_the_slab_Å": {"I1–Mo(s)": [2.95], "Si2–Si(s)": [2.34, 2.89], "Si2–Mo(s)": [2.53], "I3–Si(s)": [2.8], "I3–Mo(s)": [3.03], "C6–Mo(s)": [2.41], "C8–Mo(s)": [2.36], "C10–Si(s)": [1.98], "C12–Si(s)": [1.96]}, "own_bonds_Å": {"I1–Si2": 2.65, "Si2–C4": 1.95, "C4–C6": 1.51, "C6–C8": 1.42, "C8–C10": 1.51, "C4–C12": 1.54, "C10–C12": 1.55}, "bader_charge_e": -1.81, "bader_charges_e": {"I1": -0.4, "Si2": 0.83, "I3": -0.36, "C4": -0.56, "C6": -0.15, "C8": -0.18, "C10": -0.54, "C12": -0.55}, "work_function_eV": {"clean": 4.45, "with_it": 4.21}, "d_band_centre_of_the_bonded_atoms_when_clean_eV": -0.11, "largest_move_of_a_slab_atom_Å": 0.3, "wavenumbers_cm-1": "21 41 42 65 84 91 161 170 214 251 279 321 361 417 453 592 649 710 736 782 868 883 901 943 974 986 1008 1052 1068 1133 1184 1199 1274 1355 2871 2902 2968 3041 3086", "structure_Å": "I1 0.00 0.00 2.85; Si2 0.34 -2.44 1.88; I3 -1.28 -5.51 2.47; C4 2.04 -2.99 2.66; H5 1.91 -3.03 3.76; C6 3.24 -2.13 2.31; H7 3.32 -1.11 2.69; C8 4.38 -2.94 2.12; H9 5.38 -2.65 2.43; C10 3.99 -4.40 2.04; H11 4.42 -5.02 2.85; C12 2.44 -4.35 2.06; H13 1.98 -5.20 2.59; Mo(s) 0.26 0.54 -0.04; Si(s) 1.28 -1.82 -0.17; Si(s) -1.51 -1.40 -0.09; Mo(s) -0.65 -3.85 0.02; Si(s) -2.39 -5.85 -0.08; Mo(s) 3.77 -2.20 -0.04; Si(s) 4.59 -4.99 0.25; Si(s) 1.92 -4.46 0.17"}}, "doubts": ["Some of these results are doubtful; see the notes after them."], "notes_on_the_results": {"doubts": ["On a rigid slab the saddle has no imaginary mode, so its lowest one is left out of the rates."]}, "run_times": ["a search for a fragment's poses with the learned potential PET-MAD (97 atoms): 845 s on 16 vCPUs (AMD EPYC).", "a search for a step's saddles with the learned potential PET-MAD (97 atoms): 688 s on 16 vCPUs (AMD EPYC).", "rev-vdW-DF2 search for a saddle and its ends in our DFT code, with the learned potential PET-MAD choosing the steps, 2 runs (97 atoms): 153 to 1,420 s each on 16 vCPUs (AMD EPYC).", "rev-vdW-DF2 relaxation of a slab in our DFT code (84 atoms): 23 s on 16 vCPUs (AMD EPYC).", "rev-vdW-DF2 single point on a slab in our DFT code, with a search for lower electronic states, 3 runs (84 to 97 atoms): 23 to 873 s each on 16 vCPUs (AMD EPYC, Intel Xeon).", "r²SCAN+rVV10 single point on a slab in our DFT code, with a search for lower electronic states, 2 runs (84 to 97 atoms): 89 to 273 s each on 16 vCPUs (AMD EPYC, Intel Xeon).", "optB88-vdW single point on a slab in our DFT code, with a search for lower electronic states, 2 runs (84 to 97 atoms): 34 to 64 s each on 16 vCPUs (AMD EPYC).", "RPBE single point on a slab in our DFT code, with a search for lower electronic states, 2 runs (84 to 97 atoms): 37 to 221 s each on 16 vCPUs (AMD EPYC, Intel Xeon).", "searches for saddles and their ends with a learned potential, and not DFT (97 atoms): 17 s on one shared H100.", "rev-vdW-DF2 force constants of an adsorbate by finite differences in our DFT code, 3 runs (97 atoms): 316 to 506 s each on 16 vCPUs (AMD EPYC, Intel Xeon)."]}